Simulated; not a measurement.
{"formula": "BaBi4O6Br2", "space_group": "I4/mmm", "property": "Seebeck coefficient against doping and temperature", "of": {"carriers": "holes"}, "method": {"name": "Boltzmann equation at a constant relaxation time, on r²SCAN's bands with spin–orbit coupling and without rVV10", "program": "The DFT code and BoltzTraP2 26.3.1", "known_error": "In our tests on six undoped semimetals at 300 K, it had the wrong sign in four, and missed the measured coefficients by 9 to 177 μV/K. In later tests with the DFT code on ScAs and WSi₂, whose bands overlap by over 1 eV, it had the right signs, and missed their small coefficients by up to 7 μV/K. Our only test on a doped crystal whose bands overlap by over 0.1 eV in r²SCAN was Cu₃SbSe₄, which is really a semiconductor, and there it missed measured coefficients by up to 340 μV/K. Our checks add no k-points between the lines that a note describes, so a value can occasionally be off by several times what they show, above all where many bands cross near an edge, as in a supercell."}, "notes": ["Each mass is that of one parabolic band with as many holes and the same conductivity or Seebeck coefficient. Those are of the holes alone, and count the undoped crystal's own among them.", "While one sign of carrier conducts, the coefficient depends on how the relaxation time changes with energy, and not on its length. The second set of values has scattering in proportion to the density of states, which in doped crystals missed measurements by more, nearly always falling short, and sometimes had the wrong sign. Among undoped semimetals it had the measured sign in CoSi, NbP, NbAs, TaAs and ScAs, but on r²SCAN's bands not in Fe₂VAl.", "Doping only moves the Fermi level in the static crystal's bands, which is crude at 10²¹ per cm³. Phonon drag and polarons are left out, and whether the crystal can be so doped or so heated isn't calculated."], "caution": "Some of these results are doubtful; see the notes after them.", "structure": {"cell": {"a": 3.965, "c": 32.34}, "sites": [["Ba", "2a", 0, 0, 0], ["Bi", "4e", 0, 0, 0.2878], ["Bi", "4e", 0, 0, 0.4146], ["O", "4d", 0, 0.5, 0.25], ["O", "8g", 0, 0.5, 0.0568], ["Br", "4e", 0, 0, 0.1643]], "relaxed_in": "r²SCAN+rVV10", "starting_structure": "a calculated one from the Materials Project"}, "values": {"net_doping_per_cm3": [1e+18, 1e+19, 1e+20, 1e+21], "seebeck_coefficient_microvolt_per_K": {"300 K": [-2, -2, -1, 7], "600 K": [-9, -9, -6, 12], "900 K": [-16, -15, -12, 12]}, "seebeck_coefficient_with_scattering_by_density_of_states_microvolt_per_K": {"300 K": [-75, -74, -66, -3], "600 K": [-93, -93, -95, -56], "900 K": [-85, -85, -90, -96]}, "seebeck_coefficient_by_axis_microvolt_per_K": {"a": {"300 K": [-2, -2, -1, 7], "600 K": [-9, -9, -6, 13], "900 K": [-16, -15, -13, 12]}, "c": {"300 K": [9, 8, 6, -23], "600 K": [20, 20, 15, -20], "900 K": [36, 35, 29, -11]}}, "conductivity_over_relaxation_time_1e18_per_ohm_m_s": {"300 K": [23, 23, 23, 24], "600 K": [24, 24, 24, 24], "900 K": [26, 26, 26, 25]}, "conductivity_over_relaxation_time_by_axis_1e18_per_ohm_m_s": {"a": {"300 K": [34, 34, 34, 35], "600 K": [36, 36, 35, 36], "900 K": [39, 39, 38, 38]}, "c": {"300 K": [0.28, 0.28, 0.29, 0.26], "600 K": [0.26, 0.26, 0.26, 0.25], "900 K": [0.22, 0.22, 0.23, 0.24]}}, "undoped_seebeck_coefficient_microvolt_per_K": {"300 K": -2, "600 K": -9, "900 K": -16}, "undoped_seebeck_coefficient_with_scattering_by_density_of_states_microvolt_per_K": {"300 K": -75, "600 K": -93, "900 K": -85}, "undoped_seebeck_coefficient_by_axis_microvolt_per_K": {"a": {"300 K": -2, "600 K": -9, "900 K": -16}, "c": {"300 K": 9, "600 K": 20, "900 K": 36}}, "undoped_conductivity_over_relaxation_time_1e18_per_ohm_m_s": {"300 K": 23, "600 K": 24, "900 K": 26}, "undoped_conductivity_over_relaxation_time_by_axis_1e18_per_ohm_m_s": {"a": {"300 K": 34, "600 K": 36, "900 K": 39}, "c": {"300 K": 0.28, "600 K": 0.26, "900 K": 0.22}}, "undoped_carriers_of_each_sign_per_cm3": {"300 K": 3.2e+20, "600 K": 3.6e+20, "900 K": 4.3e+20}, "fermi_level_below_the_valence_band_top_eV": {"300 K": [0.08, 0.08, 0.09, 0.19], "600 K": [0.06, 0.06, 0.08, 0.19], "900 K": [0.04, 0.04, 0.05, 0.17]}, "conductivity_mass_in_electron_masses": {"300 K": [1.9, 1.9, 2.0, 2.3], "600 K": [2.1, 2.1, 2.1, 2.4], "900 K": [2.3, 2.3, 2.3, 2.6]}, "seebeck_mass_in_electron_masses": {"300 K": [1.8, 1.8, 1.8, 1.7], "600 K": [1.7, 1.7, 1.7, 1.7], "900 K": [1.7, 1.7, 1.7, 1.7]}, "highest_power_factor_over_relaxation_time_1e10_W_per_m_K2_s": {"300 K": 0.12, "600 K": 0.38, "900 K": 0.38}, "doping_at_that_power_factor_per_cm3": {"300 K": 1e+21, "600 K": 1e+21, "900 K": 1e+21}, "seebeck_coefficient_at_that_power_factor_microvolt_per_K": {"300 K": 7, "600 K": 12, "900 K": 12}, "overlap_of_these_bands_eV": 0.41}, "ground_state": {"method": "r²SCAN+rVV10", "program": "dft", "energy_above_hull_meV_per_atom": 136, "magnetic_order": "none"}, "notes_on_the_results": {"notes": ["The undoped crystal's own electrons and holes change the coefficient by 10 μV/K or more up to 10²¹ per cm³ at 300 K, up to 10²¹ at 600 K and up to 10²¹ at 900 K, and the second set's often at heavier doping and lower temperature too. Those values, of which some even have their sign reversed, hang on the overlap, and on giving electrons and holes the same relaxation time. r²SCAN can close a real gap.", "The bands have an overlap of 0.41 eV, against an overlap of 0.46 eV without spin–orbit coupling. A narrow gap or an overlap can change much with the method, and these results with it.", "The sums count the calculated bands' states within 1.2 eV of the band edges, with BoltzTraP2's limit on the Fermi function's argument (fd._FD_XMAX) set to 60. For the second set, our script finds the mean squared velocity at each energy in bins of 0.005 meV, on up to eight randomly shifted k-meshes.", "BoltzTraP2 interpolated the bands from 640 k-points that symmetry leaves distinct, and misses further points near the edges by about 1 meV. The crystal's lattice planes lie up to 16.2 Å apart, so each k-point near a band edge was put on a line of 16 across the zone, at right angles to those planes. As a check, the sums were repeated with lines of half as many, and with a Fourier series that is smoother from one line to the next, and on a coarser mesh of the interpolated bands, each time with other random shifts. That changes the given tables of Seebeck coefficients and conductivities by 1% or less, with a coefficient's size taken as at least 86 μV/K and at most 500.", "If the real crystal has a gap, even HSE06 may leave it too narrow or closed, since the structure was relaxed without one, which can move the bonds that set it.", "The undoped values hang on the overlap, and the coefficient above all on the assumption that electrons and holes have the same relaxation time.", "The values without an axis are for grains of all orientations side by side. It can conduct under 5% as well along c as it does at best, so the coefficient there is of little use, and a few carriers of the other sign can set it.", "The highest power factor is sought among the dopings of 10¹⁷ to 10²¹ per cm³ that give the coefficient the carriers' own sign, and leave the Fermi level within 0.5 eV of the overlap. At 300, 600 and 900 K it is still rising at one of those limits. At 300, 600 and 900 K its coefficient is under 100 μV/K in size, so the carriers' own conduction of heat would leave a poor thermoelectric.", "The remaining notes are on the crystal's structure and ground state.", "The ground state's bands, in r²SCAN+rVV10, touch or overlap only slightly, and that functional can close a real gap.", "Spin–orbit coupling takes the ground state's density of states at the Fermi level from 0.10 to 0.14 per eV per atom."]}, "run_times": {"this_property": ["r²SCAN single point, 2 runs (13 atoms): 7 s (49 k-points) and 24 s (324 k-points) on 4 vCPUs (Intel Xeon).", "r²SCAN single point with band energies, 2 runs (13 atoms, 200 k-points): 11 s (bands at 103 k-points) and 16 s (bands at 289 k-points) on 16 vCPUs.", "r²SCAN single point with band energies (13 atoms, 200 k-points, bands at 6 k-points): 23 s on 4 vCPUs (Intel Xeon).", "r²SCAN+SOC single point with band energies, 3 runs (13 atoms, 256 k-points): from 38 s (bands at 30 k-points) to 79 s (bands at 135 k-points) on 16 vCPUs (Intel Xeon), summing to 2.7 min.", "r²SCAN+SOC single point with band energies, 2 runs (13 atoms, 256 k-points, bands at 218 k-points): 3.4 to 3.8 min each on 16 vCPUs (Intel Xeon).", "BoltzTraP2, band interpolation and Boltzmann transport, 4 runs (13 atoms, 9 bands): from 9 s (348 irreducible k-points) to 35 s (640 irreducible k-points) on 4 vCPUs (AMD EPYC), summing to 89 s.", "Together these used 2.9 vCPU-hours."]}}